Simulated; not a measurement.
{"formula": "Ba2YFeO5", "space_group": "Cmc2_1", "property": "effective masses", "method": {"name": "r²SCAN+U without spin–orbit coupling or phonons, as the bare bands' conductivity masses, averaged over each edge's carriers at 300 K", "program": "The DFT code and BoltzTraP2 26.3.1"}, "notes": ["A carrier's mass is the harmonic mean over directions.", "The distance to the next band is the least at one k-point, among the states within 0.1 eV of the edge.", "The masses are averaged over magnetic domains.", "The moments are held in their order, which a real crystal may have lost at 300 K. Another order, even of nearly the same energy, can halve or double a heavy mass.", "Values are capped at 50 mₑ. A heavier mass is only rough, and the interpolation's noise can make it far too light.", "These masses can depend strongly on the U, and with the same U two codes differed by a quarter in one of our tests. Real carriers in such a crystal may hop as small polarons, which are left out.", "The remaining notes are on the crystal's structure and ground state.", "In our tests on oxides, the gap in r²SCAN with a U missed measured ones by 0.5 eV on average, and was about as often too wide as too narrow.", "r²SCAN+U can choose the wrong magnetic order, or give one to a crystal that really has none."], "caution": "Some of these results are doubtful; see the notes after them.", "values": {"electron_mass_mₑ": 23, "electron_masses_by_direction_mₑ": {"along c": 12, "along a": 34, "along b": "over 50"}, "electron_density_of_states_mass_mₑ": 11, "effective_density_of_conduction_states_at_300_K_per_cm3": 9.4e+20, "distance_to_the_next_conduction_band_of_its_spin_eV": 0.0, "hole_mass_mₑ": 13, "hole_masses_by_direction_mₑ": {"along a": 5.6, "along b": 36, "along c": 43}, "hole_density_of_states_mass_mₑ": 12, "effective_density_of_valence_states_at_300_K_per_cm3": 1.1e+21, "distance_to_the_next_valence_band_of_its_spin_eV": 0.0}, "structure": {"cell": {"a": 3.527, "b": 14.986, "c": 11.297}, "sites": [["Ba", "4a", 0, 0.1068, 0], ["Ba", "4a", 0, 0.1372, 0.3504], ["Y", "4a", 0, 0.2043, 0.6448], ["Fe", "4a", 0, 0.4525, 0.2395], ["O", "4a", 0, 0.0407, 0.6681], ["O", "4a", 0, 0.2895, 0.0196], ["O", "4a", 0, 0.327, 0.277], ["O", "4a", 0, 0.3463, 0.6701], ["O", "4a", 0, 0.4956, 0.8864]], "relaxed_in": "r²SCAN+U (U = 2.5 eV on Fe)", "starting_structure": "a calculated one from the Alexandria database"}, "ground_state": {"method": "r²SCAN+U", "program": "dft", "energy_above_hull_meV_per_atom": 74, "magnetic_order": "antiferromagnetic"}, "notes_on_the_results": {"notes": ["Electrons: 11.6 mₑ along c, 34.2 along a and 70 along b, with a harmonic mean of 23.2. Their density-of-states mass, with all bands and valleys, is 11.2 mₑ. At the edge's own wavevector, the next band of its spin lies 0.11 eV higher. Among the states within 0.1 eV of the edge, that vertical distance falls to zero.", "The magnetic cell is twice as large as the crystal's primitive cell. That folds the bands, so the next band can be the same one, brought from another wavevector.", "The remaining notes are on the crystal's structure and ground state.", "The crystal lies 74 meV per atom above another structure of this formula, one from the Materials Project in space group P2_1/c."], "on_the_method": {"known_error": "We have no test on magnets or on bands as narrow as its electrons' and holes', whose masses depend strongly on the functional and the U, and whose real carriers often hop as small polarons."}}, "run_times": {"this_property": ["r²SCAN+U single point with band energies, 8 runs (36 atoms, 72 k-points, spin-polarised): from 61 s (bands at 1 k-point) to 5.6 min (bands at 160 k-points) on 16 vCPUs (AMD EPYC), summing to 30 min.", "BoltzTraP2, band interpolation and Boltzmann transport (36 atoms, 40 bands, 207 irreducible k-points): 7 s on 4 vCPUs (AMD EPYC).", "Together these used 7.9 vCPU-hours."]}}